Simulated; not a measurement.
{"formula": "InHf4N3", "space_group": "P6_3/mmc", "property": "electric field gradients and quadrupole couplings", "method": {"name": "r²SCAN", "program": "dft", "known_error": "In our tests on 74 crystals, 83 quadrupole couplings of various elements lay typically 10% from the measured ones, and within 25% four times in five, though small ones can be far off."}, "notes": ["The gradients are for atoms at rest. Vzz is the tensor's principal value of largest size. A coupling is the size of eQVzz/h, for the isotope's tabulated quadrupole moment Q (Stone, IAEA, INDC(NDS)-0833, 2021). A site's number counts its element's sites in the structure's order.", "Spin–orbit coupling is left out, which can move the gradients at and beside In and Hf. In our tests it moved some heavy elements' by next to nothing, and Bi's in Bi₂Se₃ by over half."], "caution": "Some of these results are doubtful; see the notes after them.", "values": {"sites": {"In": {"Vzz_1e21_V_per_m2": -21.3, "asymmetry": 0.0, "Vzz_axis": "along c", "isotope": "115In", "quadrupole_coupling_size_MHz": 398, "highest_NQR_line_MHz": 66.3}, "Hf1": {"Vzz_1e21_V_per_m2": 9.0, "asymmetry": 0.0, "isotope": "177Hf", "quadrupole_coupling_size_MHz": 733, "highest_NQR_line_MHz": 157}, "Hf2": {"Vzz_1e21_V_per_m2": 0.1, "asymmetry": 0.0, "isotope": "177Hf", "quadrupole_coupling_size_MHz": 8.28, "highest_NQR_line_MHz": 1.78}, "N1": {"Vzz_1e21_V_per_m2": -0.43, "asymmetry": 0.0, "isotope": "14N", "quadrupole_coupling_size_MHz": 0.213, "highest_NQR_line_MHz": 0.159}, "N2": {"Vzz_1e21_V_per_m2": -0.04}}}, "structure": {"cell": {"a": 3.207, "c": 25.392}, "sites": [["In", "2c", "1/3", "2/3", 0.25], ["Hf", "4e", 0, 0, 0.153], ["Hf", "4f", "1/3", "2/3", 0.0534], ["N", "2a", 0, 0, 0], ["N", "4f", "1/3", "2/3", 0.6019]], "relaxed_in": "r²SCAN", "starting_structure": "a calculated one, made by putting other elements into a structure from the Materials Project or the Crystallography Open Database and relaxing it with the learned potential PET-OMat"}, "ground_state": {"method": "r²SCAN", "program": "dft", "energy_above_hull_meV_per_atom": 6, "magnetic_order": "none"}, "notes_on_the_results": {"notes": ["By Löwdin's projections, In's p orbital along the axis of Vzz holds 1.02 electrons, and the two across it 0.64 each on average. These counts move charge from anions to cations, so they compare only between sites with like neighbours, and to about 0.03 electron. In our tests such counts followed large changes of a gradient, but not always those of about 10%.", "At Hf1, Hf2, N1 and N2, a coarser mesh of k-points may change the gradient by up to a quarter, or by 0.04 × 10²¹ V/m² where it is small.", "At N2 the asymmetry comes out as 0.00, and 14N's coupling and highest NQR line as 0.019 and 0.014 MHz. Only Vzz is given as a value, and it shows only that the gradient is near zero, since in a metal so small a one may be mostly the k-mesh's noise."]}, "run_times": {"this_property": ["r²SCAN single point with electric field gradients (16 atoms, 1,200 k-points): 16 s on 16 vCPUs (AMD EPYC).", "r²SCAN single point with electric field gradients (16 atoms, 450 k-points): 41 s on 4 vCPUs (AMD EPYC).", "r²SCAN single point (16 atoms, 450 k-points): 42 s on 4 vCPUs (AMD EPYC).", "Together these used 9.8 vCPU-minutes."]}}